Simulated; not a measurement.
{"formula": "Mn6Sn2CN", "space_group": "P4/mmm", "property": "magnetic ground state among collinear orders", "method": {"name": "r²SCAN", "program": "dft", "known_error": "On metals of V to Ni other than oxides and halides in our tests, it told rightly whether a magnet has a net moment or is an antiferromagnet in 82 of 96, made strong magnets' net moments 14% too large on average, and gave moments to 13 of 22 that have no magnetic order. Its competing phases and elements may have used any of our builds. Put on one zero, their energies agreed within 0.13 meV per atom in nine of ten, but about one magnetic run in fifty ended in another state."}, "notes": ["The moments are spins alone, and a site's is that within a sphere whose radius is about 0.4 of its atom's shortest bond.", "A label such as Mn1 counts that element's sites, in the structure's order.", "The values with spin–orbit coupling rest on a further run, with no atom moved and the spins started along c. All the others leave it out.", "Plain r²SCAN's moments in the antiferromagnetic metals that we tested were about right where the measured ones are large, but 1 to 2 μB too high where those are about 2 μB or less. Plain r²SCAN also gives moments, small or large, to many metals that have no magnetic order.", "r²SCAN's large moments on Mn made several metals' volumes over 5% too large in our tests."], "caution": "Some of these results are doubtful; see the notes after them.", "values": {"magnetic_order": "antiferromagnetic", "kind_of_order_is_decided_in_this_method": true, "net_moment_μB_per_formula_unit": 0.0, "site_moments_μB": {"Mn1": [3.34, -3.34], "Mn2": [3.18, -3.18], "Mn3": [3.15, -3.15]}, "with_spin_orbit": {"sizes_of_spin_moments_μB": {"Mn": {"from": 3.15, "to": 3.33}}}, "without_it_on_the_same_k_points": {"sizes_of_spin_moments_μB": {"Mn": {"from": 3.15, "to": 3.33}}}, "list_of_orders": [{"order": "the ground state's order (spins opposed in half of the Mn2–Mn3 pairs at 2.90 Å, all of the Mn1–Mn1 pairs at 2.92 Å, all of the Mn3–Mn3 pairs at 4.08 Å, none of the bridged Mn1–Mn1 pairs at 4.13 Å, none of the Mn3–Mn3 pairs at 4.13 Å and all at 4.19 Å)", "energy_meV_per_magnetic_atom": -127}, {"order": "spins opposed in half of the Mn2–Mn3 pairs at 2.90 Å, all of the Mn1–Mn1 pairs at 2.92 Å, none of the Mn3–Mn3 pairs at 4.08 Å, none of the bridged Mn1–Mn1 pairs at 4.13 Å, none of the Mn3–Mn3 pairs at 4.13 Å and none at 4.19 Å", "energy_meV_per_magnetic_atom": -113}, {"order": "spins opposed in all of the Mn2–Mn3 pairs at 2.90 Å, none of the Mn1–Mn1 pairs at 2.92 Å, none of the Mn3–Mn3 pairs at 4.08 Å, none of the bridged Mn1–Mn1 pairs at 4.13 Å, none of the Mn3–Mn3 pairs at 4.13 Å and none at 4.19 Å", "energy_meV_per_magnetic_atom": -106}, {"order": "spins opposed in half of the Mn2–Mn3 pairs at 2.90 Å, half of the Mn1–Mn1 pairs at 2.92 Å, all of the Mn3–Mn3 pairs at 4.08 Å, all of the bridged Mn1–Mn1 pairs at 4.13 Å, all of the Mn3–Mn3 pairs at 4.13 Å and all at 4.19 Å", "energy_meV_per_magnetic_atom": -104}, {"order": "parallel spins", "energy_meV_per_magnetic_atom": 0}]}, "structure": {"cell": {"a": 4.158, "c": 8.027}, "sites": [["Mn", "2e", 0, 0.5, 0.5], ["Mn", "2f", 0, 0.5, 0], ["Mn", "2g", 0, 0, 0.2496], ["Sn", "2h", 0.5, 0.5, 0.2469], ["C", "1a", 0, 0, 0], ["N", "1b", 0, 0, 0.5]], "relaxed_in": "r²SCAN", "starting_structure": "a calculated one, made by putting other elements into a structure from the Materials Project or the Crystallography Open Database and relaxing it with the learned potential PET-OMat"}, "ground_state": {"method": "r²SCAN", "program": "dft", "energy_above_hull_meV_per_atom": 0}, "notes_on_the_results": {"notes": ["By their coarse meshes of k-points, the list's energies can be several meV off.", "Spins are opposed in half of the Mn2–Mn3 pairs at 2.89 Å and in half of the Mn1–Mn3 pairs at 2.89 Å. The pairs that N bridges at over 140° are Mn–N–Mn at 4.02 Å (180°), all opposed; and Mn–N–Mn at 4.16 Å (180°), all parallel.", "This is the lowest state found from 26 collinear starts. The list's distances and energies, per Mn, are from rougher runs with fewer k-points, on the structure relaxed from parallel spins. With the two compared states relaxed and with the full k-points, this state lies 149 meV per Mn below parallel spins. The list leaves out further states, from −103 up.", "By our own fit to the orders' energies, the couplings compete. So a non-collinear order, which this search leaves out, may be lower.", "In its magnetic order, a distortion shifts atoms by up to 0.09 Å, which is averaged out in the structure that is given."]}}